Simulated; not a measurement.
{"material": "amorphous SiO₂/largely crystalline HfO₂ with an oxide layer of 50% Mg and 50% Rb", "family": "dipole layers between amorphous silica and largely crystalline hafnia", "design": {"dopant": "Rb", "codopant": "Mg", "share": 50}, "added_cations_1e14_per_cm2": {"Mg": 3.63, "Rb": 3.63}, "method": "Learned potentials made this structure. NEP89 quenched the two films, and PET-MAD relaxed them, and then, with every mass set to 25 u, melted the middle of the stack at 5000 K, held it at 3200 K for 4.5 ps, cooled it to 1400 K in 9 ps and then to 100 K, and relaxed it. r²SCAN at 500 eV (PAW, Γ point, dipole correction) then relaxed it for up to 12 steps, towards 0.12 eV/Å. Atoms tagged 0 stayed where the potentials put them, and those tagged 2 moved as one body. The undoped stacks' and crystalline oxides' values were calculated beforehand in the DFT code, with the same PAW files. A threshold shift is the vacuum step of a blank, which is the same stack with a layer of HfO₂, less this stack's.", "check_against_measurements": "This method missed its check: for six elements, differences between mean shifts were 0.32 V off, where 0.25 was allowed and predicting no change gives 0.44. That supports a large change's direction, and not its size. The other quantities are unchecked. No measured shift was compared for Rb.", "limits": "There is no silicon channel, gate metal or fixed charge, and the layer was put at the interface by hand. The potentials have no explicit long-range electrostatics. PET-MAD's energies favour large dipoles more than r²SCAN's do, so it probably exaggerates differences between layers. The slab's free faces can set its gap. The melt's height is fixed by an assumed volume for each oxide, which the added thickness mostly repeats.", "note": "This is one small glass. Its step scatters from glass to glass by 0.6 to 1.2 V, depending on the layer, so only the mean of many is a prediction. A state's shares are as the DFT code divides it among the atoms, and another division would give other shares.", "zero_of_the_shifts": "The blank only adds HfO₂ to HfO₂, which should shift nothing, yet its vacuum step lies 0.26 ± 0.05 V from that of the stack with no layer, for an unknown cause. So the zero of these shifts is unsure by about that much, and those from the blank were mostly more negative than the measured ones.", "threshold_shift_of_all_cells_V": {"mean": -1.329, "standard_error": 0.092, "cells": 126, "mean_from_the_stack_with_no_layer": -1.071}, "r2SCAN": {"vacuum_step_hafnia_less_silica_eV": -0.922, "slab_gap_eV": 3.328, "highest_filled_state_shares": {"O": 0.93, "Si": 0.06, "Hf": 0.0, "Mg": 0.0, "Rb": 0.01}, "lowest_empty_state_shares": {"O": 0.39, "Si": 0.0, "Hf": 0.61, "Mg": 0.0, "Rb": 0.0}, "threshold_shift_V": -0.571, "largest_force_left_eV_per_angstrom": 0.094, "dopants": {"Mg": {"effective_coordination_number": 3.97, "oxygen_bond_angstrom": 2.022, "share_of_its_oxygens_on_Si": 0.44, "share_of_its_oxygens_on_Hf": 0.69}, "Rb": {"effective_coordination_number": 6.72, "oxygen_bond_angstrom": 2.932, "share_of_its_oxygens_on_Si": 0.78, "share_of_its_oxygens_on_Hf": 0.26}}, "Si_O_Si_bridges": 44, "oxygens_on_one_Si": 8, "O_O_bonds": 0}, "HSE06_on_that_structure": {"vacuum_step_hafnia_less_silica_eV": -1.035, "slab_gap_eV": 4.398}, "structure_from_the_learned_potentials": {"cell_angstrom": [10.5, 10.5, 28.0], "elements": "O Si Si O O Si Si O O Si O O Si O O O O O Si O O O O O O O O O Si O O Si O O O Si Si O O O Si O O O Si O O Si O O Si Si Si O Si O O O O Si O O Si Si Si O Si Si O O O O Hf Hf O Hf Hf O O O Hf Hf O O O O O O O O O O Hf O O O Hf Hf Hf O O O O O O Hf O Hf O O O O O O O O O Hf Hf Hf O O O Hf O O O Hf O O Hf Hf Hf O O Hf O O Hf O O Hf O Hf Mg O Mg Mg O Rb O O Rb O O Rb Rb Mg", "tags": "10001011111010010011000010101010111011110000100001011100011010100010011012111211221212221212222112122111222112121122222121111112121121222211112211111111111111", "positions_angstrom": [[10.391, 0.011, 9.897], [2.773, 7.508, 5.899], [5.548, 6.995, 6.703], [3.584, 1.217, 7.644], [2.685, 2.398, 10.052], [3.217, 6.475, 8.409], [10.047, 4.897, 10.405], [2.079, 2.75, 12.744], [3.592, 10.351, 9.919], [6.416, 9.704, 13.67], [7.671, 2.652, 8.949], [2.497, 7.604, 7.498], [1.321, 1.572, 13.643], [8.548, 8.969, 5.741], [0.393, 4.509, 6.477], [10.396, 8.762, 11.927], [6.854, 7.806, 7.215], [10.115, 5.268, 8.84], [3.697, 1.274, 9.318], [5.012, 9.091, 14.078], [9.142, 8.653, 8.311], [6.147, 5.694, 5.941], [2.276, 0.732, 5.511], [8.913, 0.657, 7.278], [0.718, 3.885, 10.801], [10.33, 0.14, 5.134], [1.073, 0.446, 12.418], [8.212, 4.478, 7.185], [10.392, 10.341, 11.532], [4.796, 1.503, 5.361], [8.729, 4.26, 11.04], [2.027, 4.667, 6.431], [3.253, 6.721, 9.972], [6.468, 10.264, 12.091], [5.156, 2.029, 9.615], [0.05, 9.358, 8.731], [6.111, 3.223, 9.169], [6.969, 0.426, 14.582], [7.154, 2.321, 11.793], [1.974, 7.139, 12.013], [6.69, 4.342, 6.642], [7.545, 0.778, 5.017], [4.416, 7.71, 5.746], [2.776, 3.269, 6.021], [7.494, 0.787, 11.359], [5.593, 3.934, 7.784], [2.401, 5.958, 5.463], [9.656, 5.201, 7.293], [9.346, 6.672, 6.682], [8.962, 0.474, 12.072], [8.824, 0.057, 5.746], [2.192, 3.366, 11.233], [0.68, 7.595, 11.115], [0.824, 8.162, 9.593], [1.202, 10.078, 5.839], [2.55, 5.073, 7.919], [4.798, 6.534, 8.063], [10.208, 6.306, 11.179], [3.114, 4.672, 11.526], [6.364, 1.635, 5.774], [6.223, 4.316, 10.364], [6.475, 1.238, 7.357], [7.232, 3.993, 11.614], [3.366, 1.736, 6.128], [7.773, 1.135, 8.34], [0.888, 9.844, 7.429], [3.337, 6.285, 11.55], [8.456, 7.984, 7.007], [6.737, 3.186, 5.529], [4.634, 6.689, 12.344], [7.599, 0.313, 9.766], [1.851, 8.677, 5.245], [4.455, 3.221, 18.714], [4.531, 2.22, 22.557], [8.052, 1.576, 17.233], [8.056, 3.111, 18.818], [1.229, 8.743, 18.836], [2.78, 1.071, 22.981], [9.777, 1.982, 19.113], [9.495, 9.869, 15.629], [2.778, 10.137, 21.453], [6.283, 10.136, 21.452], [4.687, 1.944, 16.965], [4.53, 3.472, 20.975], [5.993, 7.386, 18.736], [6.283, 8.763, 22.922], [9.781, 8.762, 22.933], [8.041, 8.724, 20.97], [7.458, 9.419, 17.134], [2.778, 6.324, 22.982], [6.239, 9.97, 19.314], [4.531, 0.748, 21.166], [9.778, 4.882, 21.458], [8.03, 6.0, 21.162], [6.281, 1.071, 22.98], [6.405, 4.629, 19.299], [7.765, 8.576, 18.899], [4.53, 7.47, 22.554], [2.649, 5.939, 17.604], [1.022, 8.724, 20.97], [8.033, 3.474, 20.973], [1.224, 9.99, 17.33], [4.556, 4.862, 17.408], [9.575, 6.668, 15.556], [1.029, 0.751, 21.164], [2.777, 4.883, 21.46], [4.529, 5.998, 21.167], [1.012, 3.173, 18.747], [8.325, 7.03, 17.794], [6.282, 3.512, 22.928], [2.838, 9.93, 19.41], [8.032, 0.751, 21.162], [2.951, 7.439, 18.924], [9.767, 4.616, 19.212], [1.029, 3.473, 20.978], [2.776, 8.763, 22.922], [6.28, 6.322, 22.98], [8.032, 2.218, 22.555], [6.28, 4.884, 21.457], [9.826, 5.67, 17.342], [4.531, 8.723, 20.97], [6.233, 2.097, 18.983], [1.092, 4.612, 17.153], [6.185, 0.703, 17.45], [0.683, 7.037, 17.944], [9.697, 9.585, 19.081], [2.749, 2.151, 18.647], [8.032, 7.47, 22.553], [6.391, 6.887, 15.737], [9.776, 3.51, 22.931], [9.919, 0.582, 17.416], [4.443, 8.774, 18.891], [1.027, 7.471, 22.554], [2.743, 4.61, 19.309], [9.777, 6.318, 22.982], [9.78, 10.132, 21.455], [9.78, 1.067, 22.983], [1.028, 5.999, 21.166], [6.414, 5.768, 17.559], [3.285, 7.059, 16.17], [4.707, 9.661, 17.121], [8.3, 8.18, 15.664], [2.78, 3.513, 22.933], [1.029, 2.217, 22.56], [8.896, 0.76, 14.336], [8.02, 4.472, 17.207], [2.545, 1.106, 16.804], [4.769, 8.199, 15.75], [6.946, 4.824, 12.935], [1.618, 8.715, 14.574], [0.684, 2.013, 17.051], [10.346, 1.993, 14.126], [5.507, 8.582, 10.082], [2.325, 1.074, 14.786], [7.483, 8.399, 13.793], [4.775, 2.432, 14.038], [10.021, 4.668, 13.733], [6.168, 6.566, 13.552]]}, "structure_after_r2SCAN": {"cell_angstrom": [10.5, 10.5, 28.0], "elements": "O Si Si O O Si Si O O Si O O Si O O O O O Si O O O O O O O O O Si O O Si O O O Si Si O O O Si O O O Si O O Si O O Si Si Si O Si O O O O Si O O Si Si Si O Si Si O O O O Hf Hf O Hf Hf O O O Hf Hf O O O O O O O O O O Hf O O O Hf Hf Hf O O O O O O Hf O Hf O O O O O O O O O Hf Hf Hf O O O Hf O O O Hf O O Hf Hf Hf O O Hf O O Hf O O Hf O Hf Mg O Mg Mg O Rb O O Rb O O Rb Rb Mg", "tags": "10001011111010010011000010101010111011110000100001011100011010100010011012111211221212221212222112122111222112121122222121111112121121222211112211111111111111", "positions_angstrom": [[10.336, 0.012, 9.868], [2.773, 7.508, 5.899], [5.548, 6.995, 6.703], [3.584, 1.217, 7.644], [2.706, 2.446, 9.968], [3.217, 6.475, 8.409], [10.034, 4.886, 10.388], [2.042, 2.712, 12.643], [3.568, 10.37, 9.929], [6.24, 9.731, 13.527], [7.679, 2.652, 8.942], [2.497, 7.604, 7.498], [1.281, 1.517, 13.523], [8.548, 8.969, 5.741], [0.393, 4.509, 6.477], [10.303, 8.737, 11.882], [6.854, 7.806, 7.215], [10.115, 5.268, 8.84], [3.702, 1.276, 9.304], [4.821, 9.125, 13.806], [9.142, 8.653, 8.311], [6.147, 5.694, 5.941], [2.276, 0.732, 5.511], [8.913, 0.657, 7.278], [0.685, 3.843, 10.736], [10.33, 0.14, 5.134], [1.027, 0.419, 12.299], [8.212, 4.478, 7.185], [10.299, 10.321, 11.499], [4.796, 1.503, 5.361], [8.716, 4.271, 11.019], [2.027, 4.667, 6.431], [3.223, 6.724, 9.959], [6.345, 10.383, 12.014], [5.172, 2.012, 9.609], [0.05, 9.358, 8.731], [6.114, 3.215, 9.159], [6.729, 0.42, 14.571], [7.159, 2.334, 11.761], [1.949, 7.156, 11.987], [6.69, 4.342, 6.642], [7.545, 0.778, 5.017], [4.416, 7.71, 5.746], [2.776, 3.269, 6.021], [7.456, 0.807, 11.313], [5.593, 3.934, 7.784], [2.401, 5.958, 5.463], [9.656, 5.201, 7.293], [9.346, 6.672, 6.682], [8.885, 0.448, 12.042], [8.824, 0.057, 5.746], [2.166, 3.357, 11.16], [0.648, 7.597, 11.094], [0.83, 8.167, 9.584], [1.202, 10.078, 5.839], [2.55, 5.073, 7.919], [4.798, 6.534, 8.063], [10.213, 6.287, 11.162], [3.037, 4.685, 11.517], [6.364, 1.635, 5.774], [6.221, 4.319, 10.34], [6.475, 1.238, 7.357], [7.233, 3.985, 11.586], [3.366, 1.736, 6.128], [7.773, 1.135, 8.34], [0.888, 9.844, 7.429], [3.299, 6.29, 11.528], [8.456, 7.984, 7.007], [6.737, 3.186, 5.529], [4.623, 6.667, 12.275], [7.568, 0.302, 9.737], [1.851, 8.677, 5.245], [4.539, 3.121, 18.276], [4.572, 2.117, 22.115], [8.196, 1.502, 16.608], [8.113, 3.024, 18.353], [1.294, 8.606, 18.413], [2.821, 0.969, 22.539], [9.787, 1.883, 18.692], [9.496, 9.808, 15.27], [2.819, 10.035, 21.012], [6.324, 10.033, 21.01], [4.664, 1.842, 16.539], [4.572, 3.37, 20.533], [6.039, 7.3, 18.341], [6.324, 8.66, 22.48], [9.822, 8.66, 22.491], [8.083, 8.622, 20.528], [7.477, 9.327, 16.733], [2.819, 6.222, 22.54], [6.288, 9.894, 18.876], [4.572, 0.646, 20.724], [9.819, 4.78, 21.016], [8.071, 5.898, 20.72], [6.323, 0.968, 22.538], [6.43, 4.512, 18.871], [7.787, 8.492, 18.487], [4.571, 7.368, 22.112], [2.664, 5.812, 17.11], [1.063, 8.622, 20.528], [8.074, 3.372, 20.531], [1.27, 9.838, 16.915], [4.608, 4.766, 16.969], [9.603, 6.61, 15.144], [1.071, 0.649, 20.723], [2.818, 4.781, 21.018], [4.57, 5.895, 20.725], [1.087, 3.101, 18.343], [8.371, 6.955, 17.377], [6.323, 3.41, 22.486], [2.88, 9.831, 18.97], [8.074, 0.649, 20.72], [3.057, 7.378, 18.32], [9.811, 4.523, 18.775], [1.07, 3.371, 20.536], [2.817, 8.661, 22.48], [6.321, 6.22, 22.539], [8.074, 2.116, 22.114], [6.321, 4.782, 21.015], [9.851, 5.585, 16.916], [4.572, 8.62, 20.528], [6.346, 1.998, 18.397], [1.096, 4.495, 16.673], [6.241, 0.61, 16.817], [0.73, 6.898, 17.55], [9.752, 9.493, 18.667], [2.836, 2.07, 18.345], [8.073, 7.368, 22.111], [6.352, 6.834, 15.403], [9.817, 3.408, 22.49], [10.017, 0.484, 17.075], [4.517, 8.734, 18.466], [1.068, 7.369, 22.112], [2.762, 4.54, 18.853], [9.818, 6.216, 22.54], [9.822, 10.03, 21.014], [9.821, 0.965, 22.541], [1.069, 5.896, 20.724], [6.45, 5.692, 17.158], [3.205, 6.804, 15.561], [4.727, 9.569, 16.673], [8.347, 8.133, 15.297], [2.821, 3.411, 22.491], [1.07, 2.115, 22.118], [8.711, 0.972, 14.439], [8.05, 4.399, 16.774], [2.677, 0.966, 16.53], [4.649, 8.048, 15.35], [6.911, 4.767, 12.914], [1.629, 8.748, 14.306], [0.832, 1.876, 16.748], [10.325, 1.979, 14.029], [5.453, 8.598, 10.087], [2.352, 0.99, 14.57], [7.344, 8.466, 13.553], [4.683, 2.578, 13.775], [10.656, 4.675, 13.621], [6.186, 6.502, 13.39]]}, "run_times": ["melt and quench of 2 cells with the learned potential PET-MAD, 64 runs (158 atoms): 4,064 to 5,571 s each on 4 vCPUs (AMD EPYC).", "r²SCAN relaxation, 126 runs (158 atoms): 115 to 1,168 s each on 16 vCPUs (AMD EPYC, Intel Xeon).", "HSE06 single point, 4 runs (158 atoms): 514 to 966 s each on 16 vCPUs (AMD EPYC, Intel Xeon)."]}